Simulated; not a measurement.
{"formula": "LuPO4", "space_group": "I4_1/amd", "property": "relaxed structure and ground state", "method": {"name": "HSEsol", "program": "dft", "in_general": "The crystal is relaxed with density functional theory in a plane-wave PAW code, using HSEsol, a hybrid of PBEsol with a quarter of exact exchange at short range, with spin. DFT starts from a learned potential's guess (PET-MAD or PET-OMat) where that lies near the starting structure, and from the starting structure too where the guess goes far. A few collinear magnetic orders are tried wherever a moment survives, and the relaxation keeps the starting symmetry unless such an order lowers it. All this is at 0 K, for perfectly ordered crystals, without zero-point energy, spin–orbit coupling, a Hubbard U or long-range dispersion forces. Here r²SCAN relaxes each crystal first and searches its magnetic orders. HSEsol then relaxes it again on a coarser k-mesh, and its energy is corrected to the usual mesh by the change that r²SCAN shows between the two. In HSE06, where we tested it, that leaves an error of about 2 meV per atom in an insulator, and up to 20 in a metal. Where both functionals give a crystal no moments and a gap of over 0.15 eV, and r²SCAN shows that the coarser mesh displaces its structure, that is corrected in the same way.", "caveats": ["HSEsol keeps HSE06's screening length, which HSE06's authors chose partly by its agreement with 13 solids' measured band gaps, and this crystal may have been among them."]}, "values": {"volume_Å3_per_atom": 11.27, "density_g_per_cm3": 6.63, "formation_energy_eV_per_atom": -3.243, "band_gap_eV": 8.07, "least_direct_gap_eV": 8.07, "magnetic_order": "none"}, "structure": {"origin_choice": 2, "cell": {"a": 6.761, "c": 5.916}, "sites": [["Lu", "4a", 0, 0.75, 0.125], ["P", "4b", 0, 0.25, 0.375], ["O", "16h", 0, 0.0735, 0.2127]], "relaxed_in": "HSEsol", "starting_structure": "a measured one from the Crystallography Open Database", "before_relaxation": {"space_group": "I4_1/amd", "origin_choice": 2, "cell": {"a": 6.79, "c": 5.956}, "sites": [["Lu", "4a", 0, 0.75, 0.125], ["P", "4b", 0, 0.25, 0.375], ["O", "16h", 0, 0.0723, 0.2163]]}}, "measured": ["Measured at 298 K: a = 6.790 Å and c = 5.956 Å (Patwe et al., American Mineralogist, 2009; COD 9013507). The relaxed volume is 1.5% smaller. In the measured cell, the relaxed fractional coordinates put every atom within 0.03 Å of its measured place."], "notes_on_the_results": {"notes": ["Relaxed LuPO₄: space group I4_1/amd, 12 atoms in the primitive cell, 11.27 Å³ per atom, 6.63 g/cm³", "Neighbours: Lu has 8 O (4 at 2.25 and 4 at 2.33 Å) [distorted LuO₈ triangular dodecahedron]. P has 4 O at 1.53 Å. O has 1 P at 1.53 Å and 2 Lu at 2.25 and 2.33 Å. The shortest Lu–Lu distance is 3.69 Å.", "Formation energy: −3.243 eV per atom, from hcp Lu (space group P6_3/mmc, ferromagnetic in the lowest state that our search found in HSEsol, unlike the real metal), black P (space group Cmce; measured enthalpies usually start from red P or else from white P, which lies higher) and O₂ molecules.", "Magnetism: no moments.", "r²SCAN had relaxed the crystal to 11.46 Å³ per atom.", "Band gap (HSEsol): 8.07 eV, direct, at Γ. On this structure r²SCAN's gap is 7.05 eV, and direct."]}, "run_times": {"this_calculation": ["r²SCAN single point, 4 runs (12 atoms): from 3 s (3×3×3 k-mesh) to 9 s (256 k-points) on 4 vCPUs (AMD EPYC), summing to 27 s.", "r²SCAN relaxation (12 atoms, 4×4×4 k-mesh, 5 steps): 8 s on 4 vCPUs (AMD EPYC).", "HSEsol relaxation (12 atoms, 3×3×3 k-mesh, 4 steps): 25 s on 16 vCPUs (AMD EPYC).", "r²SCAN single point with band energies, 2 runs (12 atoms, 4×4×4 k-mesh): 3 s (bands at 3 k-points) and 6 s (bands at 50 k-points) on 4 vCPUs (AMD EPYC).", "HSEsol single point with band energies (12 atoms, 45 k-points, bands at 2 k-points): 14 s on 16 vCPUs (AMD EPYC).", "Together these used 13 vCPU-minutes."]}}